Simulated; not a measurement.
{"formula": "MgIrSn", "space_group": "P4/nmm", "property": "Bader charges", "method": {"name": "r²SCAN, with Bader's analysis of the density", "program": "our DFT code", "known_error": "In our tests on over 100 crystals, our DFT code's and VASP's mean charges of an element differed by 0.01 e in the median, and by about 0.3 e at most, in perchlorates, where our DFT code's match a calculation with all the electrons."}, "notes": ["A Bader charge is not an oxidation state: in a salt it's usually smaller, and in an alloy it also counts how the atoms share the space.", "Our own script averages the atoms' charges, and gives any maximum of the density on a bond between two like atoms of a non-metal or metalloid to those atoms.", "Electrons between the atoms, as in an electride, count as an atom's unless the density has a maximum there.", "The values leave out spin–orbit coupling."], "caution": "The crystal's structure or ground state is in some doubt; see the notes after the results.", "values": {"mean_charges_e": {"Mg": 1.59, "Ir": -1.47, "Sn": -0.12}, "mean_basin_volumes_Å3": {"Mg": 6.2, "Ir": 24.0, "Sn": 28.4}}, "structure": {"origin_choice": 2, "cell": {"a": 4.294, "c": 6.355}, "sites": [["Mg", "2c", 0.25, 0.25, 0.2716], ["Ir", "2a", 0.75, 0.25, 0], ["Sn", "2c", 0.25, 0.25, 0.7364]], "relaxed_in": "r²SCAN", "starting_structure": "a calculated one from the Alexandria database"}, "ground_state": {"method": "r²SCAN", "program": "our DFT code", "energy_above_hull_meV_per_atom": 17, "magnetic_order": "none"}, "notes_on_the_results": {"notes": ["The remaining notes are on the crystal's structure and ground state.", "Another structure of this formula, one from OQMD in space group F-43m, lies 6 meV per atom below the crystal."]}, "run_times": {"this_property": ["Our DFT code, r²SCAN single point with Bader charges (6 atoms, 720 k-points): 22 s on 4 vCPUs (Intel Xeon)."]}}